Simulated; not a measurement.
{"material": "amorphous Hf₀.₇Ga₀.₃O₁.₈₅ on 4H-SiC", "family": "amorphous insulators on GaN and silicon carbide", "design": {"channel": "4H-SiC", "host": "Hf", "guest": "Ga", "share": 0.3, "nitrogen": 0}, "what": "one periodic stack of amorphous Hf₀.₇Ga₀.₃O₁.₈₅ and 4H-SiC(0001), with two interfaces", "formula": "Ga10Hf24C120H24O75Si120", "method": "Quenched from the melt with the learned potential PET-MAD, and partly relaxed in r²SCAN with the channel's inner planes held. The barriers use this stack's line-up, HSE06 edges for the channel, and dielectric-dependent PBE0 edges for the vibrating glass. The channel is two mirrored halves, whose backs are capped with hydrogen and face each other across a gap.", "check_against_measurements": {"summary": "Barriers for holes were compared with 18 photoemission values from three groups, mostly of simple oxides on GaN. A change of insulator within one group's values was 0.63 eV off, against 1.03 eV for predicting no change, but among the metal oxides alone it was hardly better than predicting no change. Barriers for electrons failed the same check (1.6 eV off, no better than no change), and oxynitrides, the interface's own dipole and the other properties are unchecked.", "properties": {"barrier for holes": {"bar": "missed, with an error in a change of 0.63 eV, where 0.5 was allowed and predicting no change gives 1.03", "least_change_taken_as_resolved": "0.65 eV"}}, "failed": {"barrier for electrons": "an error in a change of 1.63 eV, against a bar of 0.50 and 1.60 for predicting no change"}}, "known_limit": "Against 12 measured cases on GaN and SiC, ten of this method's conduction edges were within about 0.8 eV, as often high as low. MgO's was about 3 eV too low, and that of an oxide of Al and Ti 1.5 eV too high. So a change in the barrier for electrons between insulators was no better than predicting none.", "caveats": ["By our own rule, a cell is partly crystallised if its cations' strongest Bragg peak is over half a perfect crystal's. Glassy ones have 0.15 to 0.4 of it, and some lie between.", "The hybrid's gaps of these glasses can miss those of real films by about 2 eV either way. Silica's is 9.9 eV against a measured 8.9 (Afanas'ev and Stesmans, 2000), and MgO's barriers on GaN are 2.3 eV for holes and 0.1 for electrons, against a measured 1.2 and 2.8 (Supardan and colleagues, 2019)."], "against_photoemission": "This very pair wasn't compared. In the check's HfO₂ on 4H-SiC, the insulator's conduction edge over the channel's valence edge is 0.23 eV above one group's measured value, and the barrier for holes is 0.57 eV above one group's measured value. This design may miss by another amount.", "quench_ps": 13.8, "partly_crystallised": false, "strongest_bragg_peak_of_the_cations": 0.314, "barriers_ev": {"electrons": 0.515, "holes": 2.317}, "r2scan_gap_at_one_k_point_ev": 2.757, "largest_force_left_ev_angstrom": 0.094, "structure_from_learned_potential": {"lattice_angstrom": [[9.228, 5.328, 0.0], [-9.228, 5.328, 0.0], [0.0, 0.0, 43.808]], "sites_fractional": [["Si", 0.0017, 0.5018, 0.6264], ["Si", 0.1695, 0.8388, 0.6258], ["Si", 0.0056, 0.0032, 0.6234], ["Si", 0.1662, 0.3332, 0.6248], ["Si", 0.3371, 0.6695, 0.625], ["Si", 0.3361, 0.1696, 0.6268], ["Si", 0.5, 0.4997, 0.6275], ["Si", 0.6691, 0.8332, 0.6242], ["Si", 0.506, 0.0021, 0.6262], ["Si", 0.6704, 0.335, 0.6274], ["Si", 0.8344, 0.6698, 0.6269], ["Si", 0.8349, 0.1691, 0.6266], ["C", 0.1689, 0.6698, 0.612], ["C", 0.3374, 0.0032, 0.6124], ["C", 0.1711, 0.1696, 0.6103], ["C", 0.3346, 0.5011, 0.6119], ["C", 0.5027, 0.8345, 0.6107], ["C", 0.5032, 0.3353, 0.6126], ["C", 0.6666, 0.6651, 0.6117], ["C", 0.8358, 0.0027, 0.6115], ["C", 0.67, 0.1694, 0.6118], ["C", 0.8355, 0.503, 0.6126], ["C", 0.0017, 0.8339, 0.6112], ["C", 0.9999, 0.3349, 0.6114], ["Si", 0.1668, 0.6672, 0.5684], ["Si", 0.3341, 0.0008, 0.5687], ["Si", 0.1678, 0.1673, 0.5678], ["Si", 0.3338, 0.5002, 0.5684], ["Si", 0.5002, 0.8335, 0.5679], ["Si", 0.5006, 0.3337, 0.5689], ["Si", 0.6663, 0.6656, 0.5684], ["Si", 0.8336, 0.0009, 0.5681], ["Si", 0.6673, 0.1673, 0.5685], ["Si", 0.8334, 0.5004, 0.5688], ["Si", 0.0001, 0.8329, 0.568], ["Si", 0.9995, 0.3334, 0.5683], ["C", 0.1667, 0.5, 0.5538], ["C", 0.3333, 0.8333, 0.5538], ["C", 0.1667, 1.0, 0.5538], ["C", 0.3333, 0.3333, 0.5538], ["C", 0.5, 0.6667, 0.5538], ["C", 0.5, 0.1667, 0.5538], ["C", 0.6667, 0.5, 0.5538], ["C", 0.8333, 0.8333, 0.5538], ["C", 0.6667, 1.0, 0.5538], ["C", 0.8333, 0.3333, 0.5538], ["C", 0.0, 0.6667, 0.5538], ["C", 0.0, 0.1667, 0.5538], ["Si", 0.1667, 0.5, 0.5106], ["Si", 0.3333, 0.8333, 0.5106], ["Si", 0.1667, 1.0, 0.5106], ["Si", 0.3333, 0.3333, 0.5106], ["Si", 0.5, 0.6667, 0.5106], ["Si", 0.5, 0.1667, 0.5106], ["Si", 0.6667, 0.5, 0.5106], ["Si", 0.8333, 0.8333, 0.5106], ["Si", 0.6667, 1.0, 0.5106], ["Si", 0.8333, 0.3333, 0.5106], ["Si", 0.0, 0.6667, 0.5106], ["Si", 0.0, 0.1667, 0.5106], ["C", 0.1667, 0.6667, 0.4962], ["C", 0.3333, 0.0, 0.4962], ["C", 0.1667, 0.1667, 0.4962], ["C", 0.3333, 0.5, 0.4962], ["C", 0.5, 0.8333, 0.4962], ["C", 0.5, 0.3333, 0.4962], ["C", 0.6667, 0.6667, 0.4962], ["C", 0.8333, 0.0, 0.4962], ["C", 0.6667, 0.1667, 0.4962], ["C", 0.8333, 0.5, 0.4962], ["C", 0.0, 0.8333, 0.4962], ["C", 0.0, 0.3333, 0.4962], ["Si", 0.1667, 0.6667, 0.4531], ["Si", 0.3333, 0.0, 0.4531], ["Si", 0.1667, 0.1667, 0.4531], ["Si", 0.3333, 0.5, 0.4531], ["Si", 0.5, 0.8333, 0.4531], ["Si", 0.5, 0.3333, 0.4531], ["Si", 0.6667, 0.6667, 0.4531], ["Si", 0.8333, 0.0, 0.4531], ["Si", 0.6667, 0.1667, 0.4531], ["Si", 0.8333, 0.5, 0.4531], ["Si", 0.0, 0.8333, 0.4531], ["Si", 0.0, 0.3333, 0.4531], ["C", 1.0, 0.5, 0.4389], ["C", 0.1667, 0.8333, 0.4389], ["C", 0.0, 0.0, 0.4389], ["C", 0.1667, 0.3333, 0.4389], ["C", 0.3333, 0.6667, 0.4389], ["C", 0.3333, 0.1667, 0.4389], ["C", 0.5, 0.5, 0.4389], ["C", 0.6667, 0.8333, 0.4389], ["C", 0.5, 1.0, 0.4389], ["C", 0.6667, 0.3333, 0.4389], ["C", 0.8333, 0.6667, 0.4389], ["C", 0.8333, 0.1667, 0.4389], ["Si", 1.0, 0.5, 0.3957], ["Si", 0.1667, 0.8333, 0.3957], ["Si", 0.0, 0.0, 0.3957], ["Si", 0.1667, 0.3333, 0.3957], ["Si", 0.3333, 0.6667, 0.3957], ["Si", 0.3333, 0.1667, 0.3957], ["Si", 0.5, 0.5, 0.3957], ["Si", 0.6667, 0.8333, 0.3957], ["Si", 0.5, 1.0, 0.3957], ["Si", 0.6667, 0.3333, 0.3957], ["Si", 0.8333, 0.6667, 0.3957], ["Si", 0.8333, 0.1667, 0.3957], ["C", 0.1667, 0.6667, 0.3813], ["C", 0.3333, 0.0, 0.3813], ["C", 0.1667, 0.1667, 0.3813], ["C", 0.3333, 0.5, 0.3813], ["C", 0.5, 0.8333, 0.3813], ["C", 0.5, 0.3333, 0.3813], ["C", 0.6667, 0.6667, 0.3813], ["C", 0.8333, 0.0, 0.3813], ["C", 0.6667, 0.1667, 0.3813], ["C", 0.8333, 0.5, 0.3813], ["C", 0.0, 0.8333, 0.3813], ["C", 0.0, 0.3333, 0.3813], ["H", 0.1667, 0.6667, 0.3568], ["H", 0.3333, 0.0, 0.3568], ["H", 0.1667, 0.1667, 0.3568], ["H", 0.3333, 0.5, 0.3568], ["H", 0.5, 0.8333, 0.3568], ["H", 0.5, 0.3333, 0.3568], ["H", 0.6667, 0.6667, 0.3568], ["H", 0.8333, 0.0, 0.3568], ["H", 0.6667, 0.1667, 0.3568], ["H", 0.8333, 0.5, 0.3568], ["H", 0.0, 0.8333, 0.3568], ["H", 0.0, 0.3333, 0.3568], ["Si", 0.0025, 0.504, 0.0009], ["Si", 0.1592, 0.8366, 0.9981], ["Si", 0.9927, 0.9998, 0.0011], ["Si", 0.1611, 0.3305, 0.9995], ["Si", 0.3331, 0.6701, 0.9985], ["Si", 0.3322, 0.1675, 0.0], ["Si", 0.4996, 0.5032, 0.9988], ["Si", 0.6617, 0.8338, 0.0001], ["Si", 0.4975, 0.0015, 1.0], ["Si", 0.6621, 0.334, 0.001], ["Si", 0.8285, 0.6672, 0.9993], ["Si", 0.8301, 0.1719, 0.0016], ["C", 0.1672, 0.6722, 0.0132], ["C", 0.3294, 0.999, 0.0137], ["C", 0.1633, 0.1658, 0.0138], ["C", 0.3301, 0.5005, 0.0128], ["C", 0.4966, 0.8345, 0.0142], ["C", 0.4974, 0.3361, 0.0144], ["C", 0.6648, 0.6684, 0.0142], ["C", 0.8283, 0.0025, 0.0145], ["C", 0.6624, 0.1678, 0.015], ["C", 0.8323, 0.5019, 0.0136], ["C", 0.9939, 0.8331, 0.0143], ["C", 0.9991, 0.336, 0.0152], ["Si", 0.1673, 0.6682, 0.0569], ["Si", 0.3324, 0.9993, 0.0571], ["Si", 0.1663, 0.1667, 0.0573], ["Si", 0.3328, 0.5001, 0.0567], ["Si", 0.499, 0.8333, 0.0574], ["Si", 0.4995, 0.3339, 0.0574], ["Si", 0.6665, 0.6669, 0.0573], ["Si", 0.8323, 0.0002, 0.0577], ["Si", 0.6656, 0.1666, 0.0578], ["Si", 0.8332, 0.5006, 0.0573], ["Si", 0.9989, 0.833, 0.0574], ["Si", 0.0002, 0.334, 0.0579], ["C", 0.1667, 0.5, 0.0717], ["C", 0.3333, 0.8333, 0.0717], ["C", 0.1667, 1.0, 0.0717], ["C", 0.3333, 0.3333, 0.0717], ["C", 0.5, 0.6667, 0.0717], ["C", 0.5, 0.1667, 0.0717], ["C", 0.6667, 0.5, 0.0717], ["C", 0.8333, 0.8333, 0.0717], ["C", 0.6667, 1.0, 0.0717], ["C", 0.8333, 0.3333, 0.0717], ["C", 0.0, 0.6667, 0.0717], ["C", 0.0, 0.1667, 0.0717], ["Si", 0.1667, 0.5, 0.1149], ["Si", 0.3333, 0.8333, 0.1149], ["Si", 0.1667, 1.0, 0.1149], ["Si", 0.3333, 0.3333, 0.1149], ["Si", 0.5, 0.6667, 0.1149], ["Si", 0.5, 0.1667, 0.1149], ["Si", 0.6667, 0.5, 0.1149], ["Si", 0.8333, 0.8333, 0.1149], ["Si", 0.6667, 1.0, 0.1149], ["Si", 0.8333, 0.3333, 0.1149], ["Si", 0.0, 0.6667, 0.1149], ["Si", 0.0, 0.1667, 0.1149], ["C", 0.1667, 0.6667, 0.1293], ["C", 0.3333, 0.0, 0.1293], ["C", 0.1667, 0.1667, 0.1293], ["C", 0.3333, 0.5, 0.1293], ["C", 0.5, 0.8333, 0.1293], ["C", 0.5, 0.3333, 0.1293], ["C", 0.6667, 0.6667, 0.1293], ["C", 0.8333, 0.0, 0.1293], ["C", 0.6667, 0.1667, 0.1293], ["C", 0.8333, 0.5, 0.1293], ["C", 0.0, 0.8333, 0.1293], ["C", 0.0, 0.3333, 0.1293], ["Si", 0.1667, 0.6667, 0.1724], ["Si", 0.3333, 0.0, 0.1724], ["Si", 0.1667, 0.1667, 0.1724], ["Si", 0.3333, 0.5, 0.1724], ["Si", 0.5, 0.8333, 0.1724], ["Si", 0.5, 0.3333, 0.1724], ["Si", 0.6667, 0.6667, 0.1724], ["Si", 0.8333, 0.0, 0.1724], ["Si", 0.6667, 0.1667, 0.1724], ["Si", 0.8333, 0.5, 0.1724], ["Si", 0.0, 0.8333, 0.1724], ["Si", 0.0, 0.3333, 0.1724], ["C", 1.0, 0.5, 0.1867], ["C", 0.1667, 0.8333, 0.1867], ["C", 0.0, 0.0, 0.1867], ["C", 0.1667, 0.3333, 0.1867], ["C", 0.3333, 0.6667, 0.1867], ["C", 0.3333, 0.1667, 0.1867], ["C", 0.5, 0.5, 0.1867], ["C", 0.6667, 0.8333, 0.1867], ["C", 0.5, 1.0, 0.1867], ["C", 0.6667, 0.3333, 0.1867], ["C", 0.8333, 0.6667, 0.1867], ["C", 0.8333, 0.1667, 0.1867], ["Si", 1.0, 0.5, 0.2299], ["Si", 0.1667, 0.8333, 0.2299], ["Si", 0.0, 0.0, 0.2299], ["Si", 0.1667, 0.3333, 0.2299], ["Si", 0.3333, 0.6667, 0.2299], ["Si", 0.3333, 0.1667, 0.2299], ["Si", 0.5, 0.5, 0.2299], ["Si", 0.6667, 0.8333, 0.2299], ["Si", 0.5, 1.0, 0.2299], ["Si", 0.6667, 0.3333, 0.2299], ["Si", 0.8333, 0.6667, 0.2299], ["Si", 0.8333, 0.1667, 0.2299], ["C", 0.1667, 0.6667, 0.2443], ["C", 0.3333, 0.0, 0.2443], ["C", 0.1667, 0.1667, 0.2443], ["C", 0.3333, 0.5, 0.2443], ["C", 0.5, 0.8333, 0.2443], ["C", 0.5, 0.3333, 0.2443], ["C", 0.6667, 0.6667, 0.2443], ["C", 0.8333, 0.0, 0.2443], ["C", 0.6667, 0.1667, 0.2443], ["C", 0.8333, 0.5, 0.2443], ["C", 0.0, 0.8333, 0.2443], ["C", 0.0, 0.3333, 0.2443], ["H", 0.1667, 0.6667, 0.2687], ["H", 0.3333, 0.0, 0.2687], ["H", 0.1667, 0.1667, 0.2687], ["H", 0.3333, 0.5, 0.2687], ["H", 0.5, 0.8333, 0.2687], ["H", 0.5, 0.3333, 0.2687], ["H", 0.6667, 0.6667, 0.2687], ["H", 0.8333, 0.0, 0.2687], ["H", 0.6667, 0.1667, 0.2687], ["H", 0.8333, 0.5, 0.2687], ["H", 0.0, 0.8333, 0.2687], ["H", 0.0, 0.3333, 0.2687], ["O", 0.936, 0.1913, 0.8158], ["O", 0.5655, 0.9351, 0.7657], ["Hf", 0.1681, 0.6649, 0.6901], ["O", 0.989, 0.3272, 0.9152], ["Hf", 0.4925, 0.9662, 0.8611], ["O", 0.037, 0.0343, 0.9083], ["O", 0.663, 0.3299, 0.9635], ["O", 0.3753, 0.096, 0.7781], ["O", 0.8077, 0.4492, 0.7309], ["O", 0.7659, 0.7558, 0.9087], ["O", 0.5263, 0.3728, 0.8455], ["Hf", 0.3634, 0.3509, 0.8778], ["O", 0.6873, 0.6844, 0.8346], ["O", 0.7472, 0.0181, 0.9142], ["Hf", 0.9309, 0.3765, 0.8184], ["O", 0.9212, 0.2426, 0.7209], ["O", 0.1676, 0.8411, 0.6641], ["Hf", 0.8846, 0.8207, 0.8109], ["O", 0.8308, 0.6855, 0.6641], ["Hf", 0.6985, 0.0334, 0.8024], ["O", 0.9732, 0.9941, 0.9634], ["O", 0.128, 0.5391, 0.7267], ["Ga", 0.0636, 0.3659, 0.7481], ["O", 0.308, 0.4534, 0.9069], ["O", 0.6612, 0.945, 0.8447], ["O", 0.3304, 0.1718, 0.6643], ["Hf", 0.7749, 0.7795, 0.6967], ["O", 0.4921, 0.6294, 0.7782], ["O", 0.6285, 0.8349, 0.7153], ["Hf", 0.0416, 0.6393, 0.87], ["O", 0.0589, 0.791, 0.8373], ["Ga", 0.3736, 0.3323, 0.6878], ["Hf", 0.5196, 0.2203, 0.8131], ["Ga", 0.1256, 0.1999, 0.8113], ["O", 0.6065, 0.4191, 0.7865], ["O", 0.0126, 0.5045, 0.963], ["O", 0.1311, 0.8404, 0.9613], ["Hf", 0.6868, 0.3881, 0.8751], ["O", 0.4439, 0.9742, 0.9063], ["Hf", 0.1196, 0.0031, 0.8665], ["O", 0.9093, 0.688, 0.7825], ["Hf", 0.9824, 0.8421, 0.932], ["O", 0.1033, 0.5081, 0.8454], ["O", 0.7215, 0.2383, 0.8001], ["Hf", 0.4186, 0.9784, 0.7429], ["O", 0.5029, 0.0056, 0.962], ["O", 0.5722, 0.4534, 0.9024], ["O", 0.8345, 0.189, 0.9641], ["Ga", 0.3039, 0.6215, 0.8643], ["O", 0.0123, 0.5086, 0.664], ["O", 0.7066, 0.6586, 0.7343], ["O", 0.3227, 0.0575, 0.8443], ["Hf", 0.839, 0.3673, 0.9359], ["Hf", 0.5069, 0.5183, 0.8112], ["Ga", 0.655, 0.4727, 0.7455], ["O", 0.5085, 0.5121, 0.9619], ["O", 0.0947, 0.0061, 0.8067], ["Hf", 0.4599, 0.148, 0.9302], ["O", 0.4839, 0.9982, 0.814], ["O", 0.336, 0.2999, 0.7997], ["O", 0.5238, 0.9993, 0.6629], ["Hf", 0.5527, 0.8825, 0.9296], ["O", 0.0134, 0.0082, 0.6608], ["O", 0.8453, 0.1749, 0.665], ["Hf", 0.2913, 0.2154, 0.7531], ["O", 0.7765, 0.898, 0.7854], ["Hf", 0.7592, 0.2808, 0.7009], ["O", 0.5116, 0.7762, 0.8873], ["Hf", 0.0194, 0.6364, 0.7545], ["O", 0.8777, 0.5221, 0.9035], ["O", 0.4916, 0.4942, 0.6653], ["O", 0.3602, 0.8247, 0.7116], ["O", 0.3342, 0.1678, 0.8989], ["Ga", 0.6172, 0.7875, 0.7563], ["O", 0.3826, 0.5201, 0.8472], ["O", 0.6112, 0.1916, 0.8547], ["O", 0.1415, 0.3195, 0.9621], ["Ga", 0.1187, 0.933, 0.6968], ["O", 0.6471, 0.829, 0.9632], ["Ga", 0.6486, 0.5954, 0.9329], ["O", 0.4677, 0.355, 0.7281], ["O", 0.2999, 0.7871, 0.8475], ["O", 0.1917, 0.6262, 0.8985], ["O", 0.8233, 0.6682, 0.9607], ["O", 0.3437, 0.1657, 0.9634], ["Hf", 0.192, 0.5, 0.9331], ["O", 0.6618, 0.2521, 0.9102], ["O", 0.6649, 0.8283, 0.6619], ["O", 0.1574, 0.3203, 0.662], ["Hf", 0.0121, 0.1625, 0.69], ["O", 0.084, 0.8257, 0.8953], ["O", 0.9065, 0.9169, 0.8544], ["Hf", 0.2462, 0.9021, 0.8112], ["O", 0.3425, 0.6828, 0.6631], ["O", 0.9571, 0.9554, 0.7126], ["Ga", 0.7085, 0.8133, 0.869], ["O", 0.1269, 0.2569, 0.7685], ["O", 0.8524, 0.4851, 0.845], ["Ga", 0.5117, 0.8457, 0.6842], ["O", 0.2051, 0.2583, 0.7135], ["O", 0.217, 0.7981, 0.7708], ["O", 0.0127, 0.4605, 0.7786], ["O", 0.682, 0.3319, 0.6646], ["O", 0.2594, 0.0375, 0.7263], ["O", 0.0545, 0.7434, 0.7147], ["Hf", 0.9453, 0.1312, 0.9314], ["O", 0.1743, 0.2134, 0.8545], ["O", 0.3356, 0.6714, 0.9603], ["O", 0.5876, 0.1423, 0.7227]]}, "structure_after_r2scan": {"lattice_angstrom": [[9.228, 5.328, 0.0], [-9.228, 5.328, 0.0], [0.0, 0.0, 43.808]], "sites_fractional": [["Si", 0.0012, 0.4994, 0.626], ["Si", 0.1683, 0.8364, 0.6259], ["Si", 0.0033, 0.0013, 0.623], ["Si", 0.1657, 0.3312, 0.6247], ["Si", 0.3366, 0.6671, 0.6245], ["Si", 0.3355, 0.1673, 0.6265], ["Si", 0.4994, 0.4971, 0.6275], ["Si", 0.6686, 0.8313, 0.6239], ["Si", 0.5053, 0.9995, 0.6262], ["Si", 0.6699, 0.3325, 0.6273], ["Si", 0.8337, 0.6675, 0.6263], ["Si", 0.8347, 0.167, 0.6263], ["C", 0.1683, 0.6681, 0.6119], ["C", 0.3366, 0.0007, 0.6125], ["C", 0.1704, 0.1676, 0.6102], ["C", 0.3342, 0.499, 0.6118], ["C", 0.5022, 0.8326, 0.6105], ["C", 0.5031, 0.3334, 0.6125], ["C", 0.6659, 0.6632, 0.6115], ["C", 0.8343, 0.0007, 0.611], ["C", 0.6692, 0.1672, 0.6118], ["C", 0.8348, 0.5008, 0.6125], ["C", 0.0013, 0.8326, 0.6111], ["C", 0.9998, 0.3331, 0.6112], ["Si", 0.1667, 0.667, 0.5684], ["Si", 0.3339, 0.0003, 0.5687], ["Si", 0.1678, 0.167, 0.5678], ["Si", 0.3337, 0.4997, 0.5684], ["Si", 0.5003, 0.8332, 0.5678], ["Si", 0.5007, 0.3334, 0.5689], ["Si", 0.666, 0.6652, 0.5683], ["Si", 0.8332, 0.0005, 0.5679], ["Si", 0.6672, 0.1669, 0.5685], ["Si", 0.8333, 0.5, 0.5688], ["Si", 0.0002, 0.8327, 0.568], ["Si", 0.9994, 0.3331, 0.5682], ["C", 0.1667, 0.5, 0.5538], ["C", 0.3333, 0.8333, 0.5538], ["C", 0.1667, 1.0, 0.5538], ["C", 0.3333, 0.3333, 0.5538], ["C", 0.5, 0.6667, 0.5538], ["C", 0.5, 0.1667, 0.5538], ["C", 0.6667, 0.5, 0.5538], ["C", 0.8333, 0.8333, 0.5538], ["C", 0.6667, 1.0, 0.5538], ["C", 0.8333, 0.3333, 0.5538], ["C", 0.0, 0.6667, 0.5538], ["C", 0.0, 0.1667, 0.5538], ["Si", 0.1667, 0.5, 0.5106], ["Si", 0.3333, 0.8333, 0.5106], ["Si", 0.1667, 1.0, 0.5106], ["Si", 0.3333, 0.3333, 0.5106], ["Si", 0.5, 0.6667, 0.5106], ["Si", 0.5, 0.1667, 0.5106], ["Si", 0.6667, 0.5, 0.5106], ["Si", 0.8333, 0.8333, 0.5106], ["Si", 0.6667, 1.0, 0.5106], ["Si", 0.8333, 0.3333, 0.5106], ["Si", 0.0, 0.6667, 0.5106], ["Si", 0.0, 0.1667, 0.5106], ["C", 0.1667, 0.6667, 0.4962], ["C", 0.3333, 0.0, 0.4962], ["C", 0.1667, 0.1667, 0.4962], ["C", 0.3333, 0.5, 0.4962], ["C", 0.5, 0.8333, 0.4962], ["C", 0.5, 0.3333, 0.4962], ["C", 0.6667, 0.6667, 0.4962], ["C", 0.8333, 0.0, 0.4962], ["C", 0.6667, 0.1667, 0.4962], ["C", 0.8333, 0.5, 0.4962], ["C", 0.0, 0.8333, 0.4962], ["C", 0.0, 0.3333, 0.4962], ["Si", 0.1667, 0.6667, 0.4531], ["Si", 0.3333, 0.0, 0.4531], ["Si", 0.1667, 0.1667, 0.4531], ["Si", 0.3333, 0.5, 0.4531], ["Si", 0.5, 0.8333, 0.4531], ["Si", 0.5, 0.3333, 0.4531], ["Si", 0.6667, 0.6667, 0.4531], ["Si", 0.8333, 0.0, 0.4531], ["Si", 0.6667, 0.1667, 0.4531], ["Si", 0.8333, 0.5, 0.4531], ["Si", 0.0, 0.8333, 0.4531], ["Si", 0.0, 0.3333, 0.4531], ["C", 1.0, 0.5, 0.4389], ["C", 0.1667, 0.8333, 0.4389], ["C", 0.0, 0.0, 0.4389], ["C", 0.1667, 0.3333, 0.4389], ["C", 0.3333, 0.6667, 0.4389], ["C", 0.3333, 0.1667, 0.4389], ["C", 0.5, 0.5, 0.4389], ["C", 0.6667, 0.8333, 0.4389], ["C", 0.5, 1.0, 0.4389], ["C", 0.6667, 0.3333, 0.4389], ["C", 0.8333, 0.6667, 0.4389], ["C", 0.8333, 0.1667, 0.4389], ["Si", 1.0, 0.5, 0.3957], ["Si", 0.1667, 0.8333, 0.3957], ["Si", 0.0, 0.0, 0.3957], ["Si", 0.1667, 0.3333, 0.3957], ["Si", 0.3333, 0.6667, 0.3957], ["Si", 0.3333, 0.1667, 0.3957], ["Si", 0.5, 0.5, 0.3957], ["Si", 0.6667, 0.8333, 0.3957], ["Si", 0.5, 1.0, 0.3957], ["Si", 0.6667, 0.3333, 0.3957], ["Si", 0.8333, 0.6667, 0.3957], ["Si", 0.8333, 0.1667, 0.3957], ["C", 0.1667, 0.6667, 0.3813], ["C", 0.3333, 0.0, 0.3813], ["C", 0.1667, 0.1667, 0.3813], ["C", 0.3333, 0.5, 0.3813], ["C", 0.5, 0.8333, 0.3813], ["C", 0.5, 0.3333, 0.3813], ["C", 0.6667, 0.6667, 0.3813], ["C", 0.8333, 0.0, 0.3813], ["C", 0.6667, 0.1667, 0.3813], ["C", 0.8333, 0.5, 0.3813], ["C", 0.0, 0.8333, 0.3813], ["C", 0.0, 0.3333, 0.3813], ["H", 0.1667, 0.6667, 0.3568], ["H", 0.3333, 0.0, 0.3568], ["H", 0.1667, 0.1667, 0.3568], ["H", 0.3333, 0.5, 0.3568], ["H", 0.5, 0.8333, 0.3568], ["H", 0.5, 0.3333, 0.3568], ["H", 0.6667, 0.6667, 0.3568], ["H", 0.8333, 0.0, 0.3568], ["H", 0.6667, 0.1667, 0.3568], ["H", 0.8333, 0.5, 0.3568], ["H", 0.0, 0.8333, 0.3568], ["H", 0.0, 0.3333, 0.3568], ["Si", 0.0032, 0.502, 0.0007], ["Si", 0.1606, 0.8346, 0.9982], ["Si", 0.9942, 0.9978, 0.0011], ["Si", 0.1622, 0.3287, 0.9996], ["Si", 0.3336, 0.6678, 0.9985], ["Si", 0.3337, 0.1657, 0.9995], ["Si", 0.5002, 0.5013, 0.9988], ["Si", 0.6635, 0.8317, 0.0005], ["Si", 0.4987, 0.9995, 0.9999], ["Si", 0.6633, 0.3324, 0.001], ["Si", 0.8294, 0.6649, 0.9997], ["Si", 0.8313, 0.1693, 0.0016], ["C", 0.1678, 0.6703, 0.0131], ["C", 0.3307, 0.9977, 0.0135], ["C", 0.1649, 0.1642, 0.0136], ["C", 0.3309, 0.4987, 0.0127], ["C", 0.4976, 0.8327, 0.0141], ["C", 0.4981, 0.3343, 0.0142], ["C", 0.6654, 0.6663, 0.0144], ["C", 0.8298, 0.0007, 0.0146], ["C", 0.6636, 0.1661, 0.0149], ["C", 0.8335, 0.5002, 0.0137], ["C", 0.9952, 0.8316, 0.0143], ["C", 0.9998, 0.3343, 0.0151], ["Si", 0.1674, 0.6678, 0.0569], ["Si", 0.3326, 0.9991, 0.057], ["Si", 0.1666, 0.1663, 0.0572], ["Si", 0.3329, 0.4997, 0.0567], ["Si", 0.499, 0.833, 0.0573], ["Si", 0.4995, 0.3336, 0.0573], ["Si", 0.6665, 0.6664, 0.0574], ["Si", 0.8325, 1.0, 0.0577], ["Si", 0.6658, 0.1663, 0.0577], ["Si", 0.8334, 0.5002, 0.0573], ["Si", 0.999, 0.8327, 0.0574], ["Si", 0.0002, 0.3337, 0.0578], ["C", 0.1667, 0.5, 0.0717], ["C", 0.3333, 0.8333, 0.0717], ["C", 0.1667, 1.0, 0.0717], ["C", 0.3333, 0.3333, 0.0717], ["C", 0.5, 0.6667, 0.0717], ["C", 0.5, 0.1667, 0.0717], ["C", 0.6667, 0.5, 0.0717], ["C", 0.8333, 0.8333, 0.0717], ["C", 0.6667, 1.0, 0.0717], ["C", 0.8333, 0.3333, 0.0717], ["C", 0.0, 0.6667, 0.0717], ["C", 0.0, 0.1667, 0.0717], ["Si", 0.1667, 0.5, 0.1149], ["Si", 0.3333, 0.8333, 0.1149], ["Si", 0.1667, 1.0, 0.1149], ["Si", 0.3333, 0.3333, 0.1149], ["Si", 0.5, 0.6667, 0.1149], ["Si", 0.5, 0.1667, 0.1149], ["Si", 0.6667, 0.5, 0.1149], ["Si", 0.8333, 0.8333, 0.1149], ["Si", 0.6667, 1.0, 0.1149], ["Si", 0.8333, 0.3333, 0.1149], ["Si", 0.0, 0.6667, 0.1149], ["Si", 0.0, 0.1667, 0.1149], ["C", 0.1667, 0.6667, 0.1293], ["C", 0.3333, 0.0, 0.1293], ["C", 0.1667, 0.1667, 0.1293], ["C", 0.3333, 0.5, 0.1293], ["C", 0.5, 0.8333, 0.1293], ["C", 0.5, 0.3333, 0.1293], ["C", 0.6667, 0.6667, 0.1293], ["C", 0.8333, 0.0, 0.1293], ["C", 0.6667, 0.1667, 0.1293], ["C", 0.8333, 0.5, 0.1293], ["C", 0.0, 0.8333, 0.1293], ["C", 0.0, 0.3333, 0.1293], ["Si", 0.1667, 0.6667, 0.1724], ["Si", 0.3333, 0.0, 0.1724], ["Si", 0.1667, 0.1667, 0.1724], ["Si", 0.3333, 0.5, 0.1724], ["Si", 0.5, 0.8333, 0.1724], ["Si", 0.5, 0.3333, 0.1724], ["Si", 0.6667, 0.6667, 0.1724], ["Si", 0.8333, 0.0, 0.1724], ["Si", 0.6667, 0.1667, 0.1724], ["Si", 0.8333, 0.5, 0.1724], ["Si", 0.0, 0.8333, 0.1724], ["Si", 0.0, 0.3333, 0.1724], ["C", 1.0, 0.5, 0.1867], ["C", 0.1667, 0.8333, 0.1867], ["C", 0.0, 0.0, 0.1867], ["C", 0.1667, 0.3333, 0.1867], ["C", 0.3333, 0.6667, 0.1867], ["C", 0.3333, 0.1667, 0.1867], ["C", 0.5, 0.5, 0.1867], ["C", 0.6667, 0.8333, 0.1867], ["C", 0.5, 1.0, 0.1867], ["C", 0.6667, 0.3333, 0.1867], ["C", 0.8333, 0.6667, 0.1867], ["C", 0.8333, 0.1667, 0.1867], ["Si", 1.0, 0.5, 0.2299], ["Si", 0.1667, 0.8333, 0.2299], ["Si", 0.0, 0.0, 0.2299], ["Si", 0.1667, 0.3333, 0.2299], ["Si", 0.3333, 0.6667, 0.2299], ["Si", 0.3333, 0.1667, 0.2299], ["Si", 0.5, 0.5, 0.2299], ["Si", 0.6667, 0.8333, 0.2299], ["Si", 0.5, 1.0, 0.2299], ["Si", 0.6667, 0.3333, 0.2299], ["Si", 0.8333, 0.6667, 0.2299], ["Si", 0.8333, 0.1667, 0.2299], ["C", 0.1667, 0.6667, 0.2443], ["C", 0.3333, 0.0, 0.2443], ["C", 0.1667, 0.1667, 0.2443], ["C", 0.3333, 0.5, 0.2443], ["C", 0.5, 0.8333, 0.2443], ["C", 0.5, 0.3333, 0.2443], ["C", 0.6667, 0.6667, 0.2443], ["C", 0.8333, 0.0, 0.2443], ["C", 0.6667, 0.1667, 0.2443], ["C", 0.8333, 0.5, 0.2443], ["C", 0.0, 0.8333, 0.2443], ["C", 0.0, 0.3333, 0.2443], ["H", 0.1667, 0.6667, 0.2687], ["H", 0.3333, 0.0, 0.2687], ["H", 0.1667, 0.1667, 0.2687], ["H", 0.3333, 0.5, 0.2687], ["H", 0.5, 0.8333, 0.2687], ["H", 0.5, 0.3333, 0.2687], ["H", 0.6667, 0.6667, 0.2687], ["H", 0.8333, 0.0, 0.2687], ["H", 0.6667, 0.1667, 0.2687], ["H", 0.8333, 0.5, 0.2687], ["H", 0.0, 0.8333, 0.2687], ["H", 0.0, 0.3333, 0.2687], ["O", 0.9383, 0.182, 0.815], ["O", 0.5651, 0.9213, 0.7655], ["Hf", 0.1682, 0.6551, 0.6899], ["O", 0.9919, 0.3234, 0.9151], ["Hf", 0.5085, 0.9521, 0.8616], ["O", 0.0407, 0.027, 0.908], ["O", 0.666, 0.329, 0.9635], ["O", 0.3849, 0.0857, 0.7774], ["O", 0.8105, 0.4399, 0.7307], ["O", 0.7711, 0.7422, 0.9085], ["O", 0.5258, 0.36, 0.8462], ["Hf", 0.3631, 0.3396, 0.8784], ["O", 0.692, 0.6728, 0.8343], ["O", 0.7584, 0.0193, 0.9146], ["Hf", 0.925, 0.3621, 0.8176], ["O", 0.9241, 0.2354, 0.7208], ["O", 0.1653, 0.834, 0.6643], ["Hf", 0.8907, 0.8129, 0.8099], ["O", 0.8307, 0.6807, 0.6636], ["Hf", 0.7027, 0.0224, 0.8014], ["O", 0.9759, 0.9905, 0.9634], ["O", 0.1316, 0.5301, 0.7265], ["Ga", 0.0678, 0.3575, 0.7478], ["O", 0.3025, 0.4387, 0.9071], ["O", 0.6761, 0.9369, 0.8435], ["O", 0.3318, 0.1685, 0.6639], ["Hf", 0.7739, 0.7713, 0.6961], ["O", 0.496, 0.6165, 0.7784], ["O", 0.6249, 0.8215, 0.7151], ["Hf", 0.0344, 0.6257, 0.8707], ["O", 0.0689, 0.7795, 0.837], ["Ga", 0.3823, 0.327, 0.6882], ["Hf", 0.5178, 0.2068, 0.8135], ["Ga", 0.1279, 0.1886, 0.811], ["O", 0.6115, 0.4098, 0.787], ["O", 0.0127, 0.5001, 0.9627], ["O", 0.1351, 0.8376, 0.9612], ["Hf", 0.6848, 0.373, 0.8756], ["O", 0.4494, 0.9637, 0.9057], ["Hf", 0.1267, 0.9932, 0.8667], ["O", 0.9079, 0.6733, 0.7824], ["Hf", 0.9842, 0.8367, 0.9325], ["O", 0.0992, 0.4979, 0.8442], ["O", 0.7211, 0.2256, 0.7995], ["Hf", 0.4249, 0.9709, 0.7422], ["O", 0.5051, 0.0019, 0.9618], ["O", 0.5699, 0.4383, 0.9033], ["O", 0.8366, 0.1835, 0.964], ["Ga", 0.2883, 0.597, 0.8614], ["O", 0.0115, 0.5036, 0.6636], ["O", 0.7069, 0.6479, 0.7336], ["O", 0.3218, 0.0489, 0.8416], ["Hf", 0.8383, 0.3562, 0.9366], ["Hf", 0.5116, 0.507, 0.8114], ["Ga", 0.6595, 0.4639, 0.746], ["O", 0.5089, 0.5098, 0.9617], ["O", 0.0898, 0.9966, 0.8044], ["Hf", 0.4586, 0.1347, 0.9301], ["O", 0.4923, 0.9875, 0.8148], ["O", 0.3408, 0.2868, 0.7996], ["O", 0.5234, 0.9936, 0.6628], ["Hf", 0.5644, 0.8811, 0.9298], ["O", 0.0061, 0.0067, 0.6601], ["O", 0.8465, 0.1721, 0.6648], ["Hf", 0.294, 0.2035, 0.7531], ["O", 0.7787, 0.8854, 0.7844], ["Hf", 0.7627, 0.2736, 0.6998], ["O", 0.5346, 0.7787, 0.8879], ["Hf", 0.0213, 0.6253, 0.7547], ["O", 0.8744, 0.5097, 0.9036], ["O", 0.4923, 0.4904, 0.6653], ["O", 0.3606, 0.8163, 0.7112], ["O", 0.3327, 0.1507, 0.8976], ["Ga", 0.6179, 0.7736, 0.7559], ["O", 0.382, 0.5065, 0.8472], ["O", 0.6145, 0.1784, 0.855], ["O", 0.1433, 0.3165, 0.962], ["Ga", 0.1176, 0.9193, 0.6983], ["O", 0.6532, 0.8264, 0.9634], ["Ga", 0.6515, 0.5838, 0.9335], ["O", 0.4723, 0.3436, 0.7284], ["O", 0.318, 0.7753, 0.8459], ["O", 0.1924, 0.6149, 0.8968], ["O", 0.8254, 0.664, 0.9611], ["O", 0.3449, 0.1615, 0.9627], ["Hf", 0.1937, 0.4961, 0.9333], ["O", 0.6608, 0.2391, 0.9109], ["O", 0.6649, 0.8245, 0.6616], ["O", 0.1559, 0.3182, 0.6618], ["Hf", 0.0175, 0.1598, 0.6895], ["O", 0.0818, 0.8126, 0.8956], ["O", 0.9141, 0.9028, 0.8543], ["Hf", 0.2586, 0.8828, 0.8119], ["O", 0.3422, 0.678, 0.6626], ["O", 0.9599, 0.9438, 0.7123], ["Ga", 0.7178, 0.8012, 0.8691], ["O", 0.1343, 0.2521, 0.7682], ["O", 0.8496, 0.472, 0.8453], ["Ga", 0.5117, 0.8394, 0.6838], ["O", 0.2107, 0.2501, 0.7132], ["O", 0.2176, 0.7858, 0.7709], ["O", 0.0124, 0.4481, 0.7784], ["O", 0.6816, 0.3273, 0.6646], ["O", 0.262, 0.0266, 0.7264], ["O", 0.0538, 0.7305, 0.7151], ["Hf", 0.9565, 0.1307, 0.9316], ["O", 0.1765, 0.2023, 0.8541], ["O", 0.3359, 0.6664, 0.9603], ["O", 0.5934, 0.1313, 0.7217]]}, "definitions": "The barrier for holes is the channel's valence edge less the insulator's, and that for electrons is the insulator's conduction edge less the channel's. By our own rule, the glass's valence edge passes over one filled level for every 20 anions, which in oxides usually puts it 0.2 to 0.7 eV under the highest, and with nitrogen can put it further. Its conduction edge passes over up to as many empty levels that are spread over fewer than ten atoms.", "run_times": ["r²SCAN and HSE06 on the channel's crystal (8 atoms): 8 s on 16 vCPUs (Intel Xeon).", "melt, quench and vibrations of the glass with PET-MAD, 6 runs (114 atoms): 1,248 to 3,515 s each on 4 vCPUs (AMD EPYC, Intel Xeon).", "r²SCAN relaxation of the glass in the DFT code, 6 runs (114 atoms): 141 to 385 s each on 16 vCPUs (AMD EPYC).", "levels of the glass in the DFT code, once with HSE06 and twice with dielectric-dependent PBE0, 6 runs (114 atoms): 635 to 1,113 s each on 16 vCPUs (AMD EPYC, Intel Xeon).", "melt and quench of the insulator on the channel with PET-MAD, 10 runs (277 atoms): 1,128 to 1,745 s each on 16 vCPUs (AMD EPYC).", "r²SCAN relaxation of the stack in the DFT code, 10 runs (373 atoms): 254 to 435 s each on 16 vCPUs (Intel Xeon)."]}